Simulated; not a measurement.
{"formula": "Li2Mn2Si4O11", "space_group": "P-1", "property": "magnetic ground state among collinear orders", "method": {"name": "r²SCAN+U (U = 1.7 eV on Mn)", "program": "dft", "known_error": "On oxides and halides with a U in our tests, it told rightly whether a magnet has a net moment or is an antiferromagnet in 158 of 184, missed measured ordered moments by 0.3 μB on average, and gave an order to 10 of 11 that really have none. Its competing phases and elements may have used any of our builds. Put on one zero, their energies agreed within 0.13 meV per atom in nine of ten, but about one magnetic run in fifty ended in another state."}, "notes": ["The moments are spins alone, and a site's is that within a sphere whose radius is about 0.4 of its atom's shortest bond.", "A label such as Mn1 counts that element's sites, in the structure's order.", "In our tests on oxides of divalent Mn or Ni, the gap in r²SCAN with a U was mostly too narrow, by up to 1.8 eV."], "caution": "Some of these results are doubtful; see the notes after them.", "structure": {"cell": {"a": 6.986, "b": 7.52, "c": 8.846, "alpha": 100.18, "beta": 100.77, "gamma": 103.27}, "sites": [["Li", "2i", 0.1005, 0.2886, 0.1955], ["Li", "2i", 0.3793, 0.766, 0.846], ["Mn", "2i", 0.1264, 0.882, 0.603], ["Mn", "2i", 0.3826, 0.1296, 0.3912], ["Si", "2i", 0.0289, 0.7252, 0.2274], ["Si", "2i", 0.2553, 0.1124, 0.9672], ["Si", "2i", 0.2596, 0.4716, 0.6028], ["Si", "2i", 0.4651, 0.7307, 0.2284], ["O", "2i", 0.0841, 0.9114, 0.3665], ["O", "2i", 0.0997, 0.2441, 0.935], ["O", "2i", 0.0968, 0.4544, 0.7181], ["O", "2i", 0.1767, 0.9073, 0.8502], ["O", "2i", 0.1793, 0.315, 0.4392], ["O", "2i", 0.2204, 0.6596, 0.183], ["O", "2i", 0.3078, 0.1285, 0.1525], ["O", "2i", 0.3167, 0.6892, 0.5969], ["O", "2i", 0.4389, 0.0837, 0.6316], ["O", "2i", 0.4605, 0.4416, 0.7159], ["O", "2i", 0.4716, 0.2296, 0.9339]], "relaxed_in": "r²SCAN+U (U = 1.7 eV on Mn)", "starting_structure": "a calculated one from the Materials Project"}, "values": {"magnetic_order": "antiferromagnetic", "kind_of_order_is_decided_in_this_method": false, "net_moment_μB_per_formula_unit": 0.0, "site_moments_μB": {"Mn1": [4.22, -4.22], "Mn2": [4.19, -4.19]}, "list_of_orders": [{"order": "spins opposed in all of the Mn1–Mn1 pairs at 3.31 Å, none of the Mn2–Mn2 pairs at 3.44 Å, none at 5.32 Å and all of the Mn1–Mn2 pairs at 6.67 Å", "energy_meV_per_magnetic_atom": -0.8}, {"order": "spins opposed in all of the Mn1–Mn1 pairs at 3.31 Å, none of the Mn2–Mn2 pairs at 3.44 Å, all at 5.32 Å and all of the Mn1–Mn2 pairs at 6.67 Å", "energy_meV_per_magnetic_atom": -0.7}, {"order": "spins opposed in all of the Mn1–Mn1 pairs at 3.31 Å, all of the Mn2–Mn2 pairs at 3.44 Å, all at 5.32 Å and all of the Mn1–Mn2 pairs at 6.67 Å", "energy_meV_per_magnetic_atom": -0.7}, {"order": "the ground state's order (spins opposed in all of the Mn1–Mn1 pairs at 3.31 Å, all of the Mn2–Mn2 pairs at 3.44 Å, all at 5.32 Å and none of the Mn1–Mn2 pairs at 6.67 Å)", "energy_meV_per_magnetic_atom": -0.6}, {"order": "parallel spins", "energy_meV_per_magnetic_atom": 0}]}, "ground_state": {"method": "r²SCAN+U", "program": "dft", "energy_above_hull_meV_per_atom": 9}, "notes_on_the_results": {"notes": ["By their coarse meshes of k-points, the list's energies can be several meV off.", "The lowest orders that were compared lie within 1 meV per magnetic atom of each other, so in this method the crystal would order only below about 10 K, if at all, unless other pairs of spins couple more strongly.", "Learned potentials relaxed some other structures of this formula and put them higher, and DFT didn't calculate them, so one may still be lower.", "The magnetic order is undecided, since the lowest states are too close to rank with confidence. One of them has a net moment of 5.0 μB per formula unit, and the values are for another. Spins are opposed in all of the Mn1–Mn1 pairs at 3.31 Å and in none of the Mn1–Mn2 pairs at 3.34 Å. The spins form alternating (1 −1 0) layers, 2.9 Å apart.", "This is the lowest state found from 34 collinear starts. The list's distances and energies, per Mn, are from rougher runs with fewer k-points, on the structure relaxed from parallel spins. With the full k-points, and relaxed only where that promised a gain, this state lies 0.5 meV per Mn below parallel spins. Relaxing this order promised next to no gain, so its structure is the one to which the parallel start relaxed. The order that is lowest in the list has no final run to set against this one, so the pattern of the opposed spins is in doubt. The gap depends on the order: in r²SCAN+U and on the same k-points, another state, with a net moment of 5.0 μB per formula unit, has a gap that is 0.09 eV narrower. In the rougher runs, an opposed order at +0.8 meV per Mn has a gap in r²SCAN+U that is 0.28 eV wider than parallel spins'. The list leaves out further states, from −0.6 up."]}}